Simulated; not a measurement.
{"formula": "GaP", "space_group": "F-43m", "property": "a dopant's or impurity's charge states, levels and formation energy", "of": {"defect": "interstitial Ta"}, "series": ["Guests between the atoms in GaP (F-43m)", "Ta between the atoms in different crystals"], "results": {"r²SCAN": {"method": {"name": "r²SCAN supercell at one k-point, searched from several starting structures in PBEsol, corrected for its size, and set against HSE06's band edges, with the energies of the states that are stable or nearly so from a larger supercell of 128 atoms", "program": "VASP 6.6.1 for the supercells and the alignment of the band edges, and our DFT code for the host's permittivities, gap in HSE06 and competing phases, with our own scripts for the search, the relaxations and the size correction", "known_error": "As it's run here, against 10 measured levels of interstitials (all in Si or Ge), this method was 0.08 eV off on average, or 7% of the gap (18% at worst), where guessing mid-gap is 27% off. Any that it didn't find in the gap (2) count as at its edge. That passed our mark. As it's run here, against 33 measured levels of 4d and 5d metals on a site (21 in Si or Ge), this method was 0.18 eV off on average, or 14% of the gap (35% at worst), and mostly too high, where guessing mid-gap is 26% off. Any that it didn't find in the gap (5) count as at its edge. That passed our mark. The tests of the method as it's run here weren't blind: the calculation, and our rules for which values count, were refined after results on those cases had been seen, though nothing was fitted to them. Formation energies were checked only for 8 interstitial 3d metals in Si, and were 0.43 eV (16%) from measured ones on average, and mostly too low.", "formation_energies": "They are VASP's, all lowered by 0.05 eV, which is our DFT code's difference from it on single points at a charge of +1, each with its own elements. That is because VASP's PAW files here are lighter."}, "values": {"host_band_gap_in_HSE06_eV": 2.26, "stable_charges": null, "transition_levels": [{"charges": "+4/+3", "above_valence_band_eV": null, "below_conduction_band_eV": null}, {"charges": "+3/+2", "above_valence_band_eV": null, "below_conduction_band_eV": null}, {"charges": "+2/+1", "above_valence_band_eV": 0.94, "below_conduction_band_eV": 1.32}, {"charges": "+1/0", "above_valence_band_eV": 1.4, "below_conduction_band_eV": 0.86}, {"charges": "0/-1", "above_valence_band_eV": 1.86, "below_conduction_band_eV": 0.4}], "formation_energy_with_fermi_level_at_valence_band_top_eV": {"+4": 3.16, "+3": null, "+2": 3.17, "+1": 4.11, "0": 5.52, "-1": 7.38}, "formation_energy_with_fermi_level_in_mid_gap_eV": 5.24, "growth_for_these_energies": {"favours_the_defect": "most", "chemical_potentials_from_elements_at_0_K_eV": {"Ta": -1.0}, "in_equilibrium_with": ["elemental Ga", "solid TaP from the Materials Project"]}, "unpaired_electrons": {"+4": 1, "+3": 0, "+2": 3, "+1": 2, "0": 1, "-1": 0}, "capture_of_a_carrier": {"charge_before": 2, "captures": "electron", "zero_phonon_line_eV": 1.32, "relaxation_energy_eV": 0.16, "mean_phonon_energy_meV": 29, "huang_rhys_factor": 5.5, "classical_barrier_to_nonradiative_capture_eV": 2.12, "emission_peak_if_radiative_eV": 1.16, "emission_width_at_300_K_eV": 0.22}}, "bader_charges": {"method": "Bader's partition of r²SCAN's density in our DFT code, on VASP's structures and spins, in units of e. They are usually much smaller than formal charges.", "by_the_cell's_charge": {"+4": {"guest": 1.5, "nearest_neighbours": [{"element": "P", "count": 4, "mean_charge": -0.94, "in_the_perfect_crystal": -0.92}]}, "+2": {"guest": 1.21, "nearest_neighbours": [{"element": "Ga", "count": 4, "mean_charge": 0.81, "in_the_perfect_crystal": 0.92}, {"element": "P", "count": 6, "mean_charge": -0.97, "in_the_perfect_crystal": -0.92}]}, "+1": {"guest": 1.07, "nearest_neighbours": [{"element": "Ga", "count": 4, "mean_charge": 0.79, "in_the_perfect_crystal": 0.92}, {"element": "P", "count": 6, "mean_charge": -0.99, "in_the_perfect_crystal": -0.92}]}, "0": {"guest": 0.95, "nearest_neighbours": [{"element": "Ga", "count": 4, "mean_charge": 0.77, "in_the_perfect_crystal": 0.92}, {"element": "P", "count": 6, "mean_charge": -1.01, "in_the_perfect_crystal": -0.92}]}, "−1": {"guest": 0.82, "nearest_neighbours": [{"element": "Ga", "count": 4, "mean_charge": 0.75, "in_the_perfect_crystal": 0.92}, {"element": "P", "count": 6, "mean_charge": -1.02, "in_the_perfect_crystal": -0.92}]}}}, "second_code": {"method": "Our DFT code repeated the stable states in r²SCAN as single points on VASP's structures and spins, with its own PAW files and its own energies of the elements. It then searched each for a lower electronic state, with the spin free and the atoms held. The structures, the band edges, any change in a larger supercell and any hydrogen-like estimate are taken from the first calculation, so those aren't checked.", "levels_above_valence_band": {"(+2/+1)": {"VASP_eV": 0.94, "dft_eV": 0.95, "difference_as_percent_of_the_gap": 0.4}, "(+1/0)": {"VASP_eV": 1.4, "dft_eV": 1.4, "difference_as_percent_of_the_gap": -0.1}, "(0/−1)": {"VASP_eV": 1.86, "dft_eV": 1.85, "difference_as_percent_of_the_gap": -0.4}}, "formation_energy_from_the_elements_in_mid_gap": {"VASP_eV": 4.29, "dft_eV": 4.24, "difference_as_percent": -1.2}, "search_by_charge": {"+4": "It found no state more than 0.05 eV lower.", "+2": "It found no state more than 0.05 eV lower.", "+1": "It found no state more than 0.05 eV lower.", "0": "It found no state more than 0.05 eV lower.", "−1": "It found no state more than 0.05 eV lower."}}, "g0w0": {"method": "Our DFT code ran G₀W₀ from r²SCAN, without spin–orbit coupling, on the host's own cell, with a k-mesh of 4×4×4, and on the defect's closed shells, with the supercell's 54 sites and one k-point. A closed shell's quasiparticle gives the level with the atoms held, and our own code corrects that for the cell's size, taking its charge as a point. VASP's energy of the relaxation that follows is added where an electron leaves, and subtracted where one arrives. A level that takes several electrons at once is the mean of its steps. These levels weren't converged in the cell's size or checked against measurements, and a d or f level can depend strongly on the functional from which G₀W₀ starts.", "host's_gap_eV": 2.4, "levels": {"(0/−1)": {"r²SCAN's_level_as_percent_of_HSE06's_gap": 82, "G₀W₀'s_level_above_its_valence_band_eV": 2.03, "as_percent_of_its_gap": 84, "steps": [{"from_charge": -1, "to_charge": 0, "G₀W₀'s_level_with_the_atoms_held_eV": 1.91, "r²SCAN's_relaxation_energy_eV": 0.19, "change_in_a_larger_supercell_eV": -0.07}]}}}}, "HSE06": {"method": {"name": "HSE06 supercell at one k-point, with the atoms relaxed from where r²SCAN left them after a search in PBEsol, and also from where the other hybrid did, and corrected for its size, with r²SCAN's changes of energy in a larger supercell of 128 atoms", "program": "Our DFT code, after the semilocal runs in VASP 6.6.1, with our own scripts for the search, the relaxations and the size correction", "known_error": "As it's run here, against 9 measured levels of interstitials (all in Si or Ge), this method was 0.13 eV off on average, or 12% of the gap (28% at worst), where guessing mid-gap is 26% off. Any that it didn't find in the gap (2) count as at its edge. That missed our pass mark, since it lacked over a fifth of the levels. It gave no value for 1 more. As it's run here, against 33 measured levels of 4d and 5d metals on a site (21 in Si or Ge), this method was 0.12 eV off on average, or 10% of the gap (32% at worst), and mostly too high, where guessing mid-gap is 26% off. Any that it didn't find in the gap (6) count as at its edge. That passed our mark. The tests of the method as it's run here weren't blind: the calculation, and our rules for which values count, were refined after results on those cases had been seen, though nothing was fitted to them."}, "values": {"host_band_gap_eV": 2.26, "stable_charges": [2, 1, 0, -1], "further_charges_may_be_stable": true, "transition_levels": [{"charges": "+2/+1", "above_valence_band_eV": 1.01, "below_conduction_band_eV": 1.25}, {"charges": "+1/0", "above_valence_band_eV": 1.47, "below_conduction_band_eV": 0.79}, {"charges": "0/-1", "above_valence_band_eV": 1.94, "below_conduction_band_eV": 0.32}], "capture_of_a_carrier": {"charge_before": 2, "captures": "electron", "zero_phonon_line_eV": 1.25, "relaxation_energy_eV": 0.18, "mean_phonon_energy_meV": 29, "huang_rhys_factor": 6.1, "classical_barrier_to_nonradiative_capture_eV": 1.65, "emission_peak_if_radiative_eV": 1.07, "emission_width_at_300_K_eV": 0.24}}, "second_code": {"method": "For a random sample, VASP repeated this study in HSE06 with its own PAW files, from the same structures of r²SCAN's, which it relaxed. It shares the host's gap, the step from the supercell's k-point to the valence-band top, the permittivity and r²SCAN's changes in a larger supercell. It tried only the spins that r²SCAN had, and made no search for a lower state.", "levels_above_valence_band": {"(+2/+1)": {"dft_eV": 1.01, "VASP_eV": 1.0, "difference_as_percent_of_the_gap": -0.2}, "(+1/0)": {"dft_eV": 1.47, "VASP_eV": 1.47, "difference_as_percent_of_the_gap": -0.1}, "(0/−1)": {"dft_eV": 1.94, "VASP_eV": 1.94, "difference_as_percent_of_the_gap": 0.1}}, "formation_energy_from_the_elements_in_mid_gap": {"dft_eV": 4.21, "VASP_eV": 4.19, "difference_as_percent": -0.5}}}, "DD-RSH-CAM": {"method": {"name": "DD-RSH-CAM supercell at one k-point, with the atoms relaxed from where r²SCAN left them after a search in PBEsol, and corrected for its size, with r²SCAN's changes of energy in a larger supercell of 128 atoms", "program": "Our DFT code, after the semilocal runs in VASP 6.6.1, with our own scripts for the search, the relaxations and the size correction", "known_error": "As it's run here, against 9 measured levels of interstitials (all in Si or Ge), this method was 0.23 eV off on average, or 20% of the gap (54% at worst), and mostly too high, where guessing mid-gap is 26% off. Any that it didn't find in the gap (2) count as at its edge. That missed our pass mark, since it lacked over a fifth of the levels. It gave no value for 1 more. As it's run here, against 31 measured levels of 4d and 5d metals on a site (21 in Si or Ge), this method was 0.17 eV off on average, or 13% of the gap (32% at worst), and mostly too high, where guessing mid-gap is 25% off. Any that it didn't find in the gap (6) count as at its edge. That passed our mark. It gave no value for 2 more. The tests of the method as it's run here weren't blind: the calculation, and our rules for which values count, were refined after results on those cases had been seen, though nothing was fitted to them."}, "values": {"host_band_gap_eV": 2.31, "stable_charges": [2, 1, 0, -1], "further_charges_may_be_stable": true, "transition_levels": [{"charges": "+2/+1", "above_valence_band_eV": 1.07, "below_conduction_band_eV": 1.24}, {"charges": "+1/0", "above_valence_band_eV": 1.53, "below_conduction_band_eV": 0.78}, {"charges": "0/-1", "above_valence_band_eV": 1.97, "below_conduction_band_eV": 0.34}], "capture_of_a_carrier": {"charge_before": 2, "captures": "electron", "zero_phonon_line_eV": 1.24, "relaxation_energy_eV": 0.16, "mean_phonon_energy_meV": 29, "huang_rhys_factor": 5.5, "classical_barrier_to_nonradiative_capture_eV": 1.79, "emission_peak_if_radiative_eV": 1.08, "emission_width_at_300_K_eV": 0.23}}, "second_code": {"method": "For a random sample, VASP repeated this study in DD-RSH-CAM with its own PAW files, from the same structures of r²SCAN's, which it relaxed. It shares the host's gap, the step from the supercell's k-point to the valence-band top, the permittivity and r²SCAN's changes in a larger supercell. It tried only the spins that r²SCAN had, and made no search for a lower state."}}}, "agreement": "The functionals HSE06 and DD-RSH-CAM agree that this defect can turn positive (a donor level) or negative (an acceptor level), and that it is stable at a charge of +2, +1, 0 and −1. A level counts here however deep it is, and needn't dope the crystal. Further charges may be stable in each. The defect has no settled list of charges in r²SCAN. Of the levels that can be compared, (+2/+1) differs most: r²SCAN, HSE06 and DD-RSH-CAM put it 42%, 45% and 46% of the way up their gaps, and differ by 4% of the gap. Levels that aren't settled in r²SCAN are left out of this comparison, and may differ more. These results aren't independent: the hybrids start from r²SCAN's structures and spins, or from each other's, and try no other charge, and r²SCAN takes HSE06's band edges.", "formation_energy_from_the_elements_in_mid_gap": {"about": "The guest comes from its element at 0 K, and any atom that it replaces returns to its own, so no compound limits their chemical potentials. The Fermi level is in the middle of HSE06's gap, and each method has its own lowest charge there. The elements have r²SCAN's structures and magnetic orders in each method, but for weak moments and moves worth under 0.05 eV, and any change that r²SCAN found in a larger supercell is added in each. Unless it's noted otherwise, the r²SCAN and rev-vdW-DF2 values are VASP's, shifted by our DFT code's difference from it on single points in r²SCAN. The HSE06 value comes from the same code and supercells as its levels, with no dispersion forces. The rev-vdW-DF2 value comes from single points in VASP on r²SCAN's structures and spins, at each charge within 0.5 eV of the lowest in r²SCAN. HSE06's and rev-vdW-DF2's formation energies haven't been checked against measurements. HSE06's value rests on elemental Ta, and a hybrid is poorly suited to a metal with partly filled d bands.", "r²SCAN": {"program": "VASP, shifted towards our DFT code", "charge": 1, "energy_eV": 4.24}, "HSE06": {"program": "our DFT code", "charge": 1, "energy_eV": 4.21, "by_charge_with_fermi_level_at_valence_band_top_eV": {"+2": 2.07, "+1": 3.08, "0": 4.56, "−1": 6.5}}, "rev-vdW-DF2": {"program": "VASP, shifted towards our DFT code", "charge": 1, "energy_eV": 4.3}, "agreement": {"on_the_sign": "they agree", "spread_eV": 0.09, "spread_as_percent_of_the_mean_size": 2}}, "explaining_quantities": {"about": "These are for the first supercell, and the charges that came out stable, except those whose energy is only an estimate. Each functional relaxes from the last one's structure, and stops once it's predicted to gain under 8 meV more (16 in r²SCAN, after its first step), so distances may be a few hundredths of an Å off its own minimum, or still the last one's. One k-point can split bonds that should be equal, by as much as 6% for a soft centre in a narrow gap, and so a splitting of that size doesn't show a real distortion. A guest's move off its site may be false too. Orbitals are Kohn–Sham ones at the supercell's one k-point, which misses the band edges, and count from that functional's own valence-band top with no correction for the cell's charge, so they aren't transition levels. The nearest atoms needn't all be bonded.", "host_band_edges_on_r²SCAN's_structure_with_the_mean_potentials_aligned": {"r²SCAN": {"valence_band_top_eV": 0.0, "conduction_band_bottom_eV": 1.85}, "HSE06": {"valence_band_top_eV": -0.25, "conduction_band_bottom_eV": 2.01}}, "host_static_permittivity_in_r²SCAN_principal_values": [11.4, 11.4, 11.4], "r²SCAN": {"moments_and_shares": "within VASP's atomic spheres", "by_charge": {"+4": {"is_settled": false, "nearest_atoms_Å": {"P": [2.37, 2.37, 2.39, 2.39], "Ga": [2.92, 2.93, 2.93, 2.94, 2.94, 2.94]}, "largest_move_of_a_host_atom_Å": 0.22, "the_cell's_moment_μB": 1, "moment_on_the_guest_μB": 0.39, "highest_filled_orbital": {"eV": 0.31, "percent_on_the_guest": 48}, "lowest_empty_orbital": {"eV": 0.8, "percent_on_the_guest": 48}}, "+2": {"is_settled": false, "nearest_atoms_Å": {"Ga": [2.59, 2.59, 2.6, 2.6], "P": [2.73, 2.73, 2.73, 2.73, 2.73, 2.74]}, "largest_move_of_a_host_atom_Å": 0.24, "the_cell's_moment_μB": 3, "moment_on_the_guest_μB": 1.39, "highest_filled_orbital": {"eV": 0.26, "percent_on_the_guest": 52}, "lowest_empty_orbital": {"eV": 1.27, "percent_on_the_guest": 51}}, "+1": {"is_settled": false, "nearest_atoms_Å": {"Ga": [2.51, 2.56, 2.61, 2.61], "P": [2.71, 2.71, 2.71, 2.74, 2.75, 2.8]}, "largest_move_of_a_host_atom_Å": 0.25, "the_cell's_moment_μB": 2, "moment_on_the_guest_μB": 0.9, "highest_filled_orbital": {"eV": 0.94, "percent_on_the_guest": 51}, "lowest_empty_orbital": {"eV": 1.43, "percent_on_the_guest": 48}}, "0": {"is_settled": false, "nearest_atoms_Å": {"Ga": [2.49, 2.49, 2.61, 2.62], "P": [2.67, 2.74, 2.75, 2.75, 2.75, 2.78]}, "largest_move_of_a_host_atom_Å": 0.26, "the_cell's_moment_μB": 1, "moment_on_the_guest_μB": 0.46, "highest_filled_orbital": {"eV": 1.14, "percent_on_the_guest": 48}, "lowest_empty_orbital": {"eV": 1.72, "percent_on_the_guest": 48}}, "-1": {"is_settled": false, "nearest_atoms_Å": {"Ga": [2.48, 2.5, 2.54, 2.54], "P": [2.74, 2.75, 2.75, 2.75, 2.75, 2.77]}, "largest_move_of_a_host_atom_Å": 0.16, "the_cell's_moment_μB": 0, "highest_filled_orbital": {"eV": 1.37, "percent_on_the_guest": 48}, "lowest_empty_orbital": {"eV": 2.29, "percent_on_the_guest": 9}}}}, "HSE06": {"moments_and_shares": "Hirshfeld's and Voronoi's, in our DFT code", "by_charge": {"+2": {"nearest_atoms_Å": {"Ga": [2.61, 2.61, 2.61, 2.61], "P": [2.71, 2.71, 2.71, 2.71, 2.72, 2.72]}, "largest_move_of_a_host_atom_Å": 0.25, "the_cell's_moment_μB": 3, "moment_on_the_guest_μB": 1.58, "highest_filled_orbital": {"eV": 0.28, "percent_on_the_guest": 37}, "lowest_empty_orbital": {"eV": 1.8, "percent_on_the_guest": 30}}, "+1": {"nearest_atoms_Å": {"Ga": [2.51, 2.58, 2.62, 2.63], "P": [2.69, 2.69, 2.7, 2.73, 2.74, 2.77]}, "largest_move_of_a_host_atom_Å": 0.26, "the_cell's_moment_μB": 2, "moment_on_the_guest_μB": 1.03, "highest_filled_orbital": {"eV": 1.02, "percent_on_the_guest": 34}, "lowest_empty_orbital": {"eV": 1.96, "percent_on_the_guest": 28}}, "0": {"nearest_atoms_Å": {"Ga": [2.49, 2.49, 2.63, 2.64], "P": [2.66, 2.73, 2.74, 2.74, 2.74, 2.76]}, "largest_move_of_a_host_atom_Å": 0.27, "the_cell's_moment_μB": 1, "moment_on_the_guest_μB": 0.53, "highest_filled_orbital": {"eV": 1.23, "percent_on_the_guest": 32}, "lowest_empty_orbital": {"eV": 2.23, "percent_on_the_guest": 26}}, "-1": {"nearest_atoms_Å": {"Ga": [2.5, 2.51, 2.55, 2.56], "P": [2.73, 2.73, 2.73, 2.74, 2.74, 2.76]}, "largest_move_of_a_host_atom_Å": 0.18, "the_cell's_moment_μB": 0, "highest_filled_orbital": {"eV": 1.48, "percent_on_the_guest": 32}, "lowest_empty_orbital": {"eV": 2.71, "percent_on_the_guest": 3}}}}, "DD-RSH-CAM": {"moments_and_shares": "Hirshfeld's and Voronoi's, in our DFT code", "by_charge": {"+2": {"nearest_atoms_Å": {"Ga": [2.61, 2.61, 2.61, 2.61], "P": [2.71, 2.71, 2.71, 2.71, 2.71, 2.72]}, "largest_move_of_a_host_atom_Å": 0.25, "the_cell's_moment_μB": 3, "moment_on_the_guest_μB": 1.59, "highest_filled_orbital": {"eV": 0.23, "percent_on_the_guest": 36}, "lowest_empty_orbital": {"eV": 1.9, "percent_on_the_guest": 29}}, "+1": {"nearest_atoms_Å": {"Ga": [2.51, 2.59, 2.62, 2.63], "P": [2.69, 2.69, 2.7, 2.73, 2.74, 2.76]}, "largest_move_of_a_host_atom_Å": 0.26, "the_cell's_moment_μB": 2, "moment_on_the_guest_μB": 1.05, "highest_filled_orbital": {"eV": 1.03, "percent_on_the_guest": 34}, "lowest_empty_orbital": {"eV": 2.06, "percent_on_the_guest": 27}}, "0": {"nearest_atoms_Å": {"Ga": [2.51, 2.51, 2.64, 2.65], "P": [2.65, 2.72, 2.73, 2.73, 2.73, 2.75]}, "largest_move_of_a_host_atom_Å": 0.28, "the_cell's_moment_μB": 1, "moment_on_the_guest_μB": 0.54, "highest_filled_orbital": {"eV": 1.24, "percent_on_the_guest": 31}, "lowest_empty_orbital": {"eV": 2.32, "percent_on_the_guest": 26}}, "-1": {"nearest_atoms_Å": {"Ga": [2.51, 2.52, 2.56, 2.56], "P": [2.72, 2.72, 2.72, 2.73, 2.73, 2.75]}, "largest_move_of_a_host_atom_Å": 0.19, "the_cell's_moment_μB": 0, "highest_filled_orbital": {"eV": 1.46, "percent_on_the_guest": 32}, "lowest_empty_orbital": {"eV": 2.78, "percent_on_the_guest": 4}}}}}, "structure": {"host": {"relaxed_in": "r²SCAN", "relaxed_by": "our DFT code", "cell": {"a": 5.452}, "sites": [["Ga", "4a", 0, 0, 0], ["P", "4c", 0.25, 0.25, 0.25]], "starting_structure": "a measured one from the Crystallography Open Database"}, "defect_in_r²SCAN": {"supercell_vectors_Å": [[-8.178, 0.0, 8.178], [0.0, 8.178, 8.178], [-8.178, 8.178, 0.0]], "the_16_nearest_atoms_from_the_guest_by_charge_Å": {"+4, not settled": [["P", 1.36, -1.4, 1.35], ["P", -1.35, -1.42, -1.35], ["P", 1.41, 1.35, -1.38], ["P", -1.38, 1.35, 1.41], ["Ga", -0.01, 2.92, 0.0], ["Ga", -2.93, 0.03, 0.01], ["Ga", 0.01, 0.02, -2.93], ["Ga", -0.01, 0.03, 2.94], ["Ga", 2.94, 0.02, -0.01], ["Ga", 0.0, -2.94, 0.0], ["P", -4.11, -1.39, 1.39], ["P", 1.39, 4.11, 1.39], ["P", 1.39, -1.39, -4.11], ["P", -1.38, -1.39, 4.12], ["P", -1.39, 4.11, -1.39], ["P", 4.12, -1.39, -1.39]], "+2, not settled": [["Ga", 1.5, 1.5, 1.5], ["Ga", -1.49, 1.5, -1.5], ["Ga", -1.5, -1.5, 1.5], ["Ga", 1.5, -1.5, -1.5], ["P", -2.73, 0.0, 0.01], ["P", 0.0, 2.73, 0.0], ["P", 2.73, -0.01, -0.01], ["P", 0.01, 0.0, -2.73], ["P", -0.01, 0.0, 2.73], ["P", 0.0, -2.74, 0.0], ["Ga", -4.09, -1.39, -1.38], ["Ga", -4.09, 1.38, 1.39], ["Ga", 4.09, -1.39, 1.38], ["Ga", 4.09, 1.38, -1.38], ["Ga", 1.39, 4.09, -1.38], ["Ga", -1.38, 4.09, 1.39]], "+1, not settled": [["Ga", -1.43, 1.49, -1.42], ["Ga", 1.45, 1.53, 1.44], ["Ga", -1.53, -1.5, 1.49], ["Ga", 1.5, -1.51, -1.52], ["P", -0.02, -0.04, 2.71], ["P", 2.71, -0.04, -0.02], ["P", 0.01, -2.71, 0.0], ["P", 0.05, -0.04, -2.74], ["P", -2.75, -0.04, 0.04], ["P", 0.02, 2.8, 0.02], ["Ga", -1.37, 1.35, 4.08], ["Ga", 4.08, 1.35, -1.37], ["Ga", 1.36, -1.39, 4.07], ["Ga", 4.07, -1.39, 1.36], ["Ga", 1.39, 1.36, -4.08], ["Ga", -1.36, -1.39, -4.08]], "0, not settled": [["Ga", -1.44, 1.44, -1.43], ["Ga", 1.44, 1.45, 1.42], ["Ga", 1.53, -1.46, -1.53], ["Ga", -1.54, -1.46, 1.53], ["P", -0.01, -2.67, 0.0], ["P", -0.08, -0.04, 2.74], ["P", -2.75, -0.04, 0.06], ["P", 2.75, -0.04, -0.07], ["P", 0.06, -0.04, -2.75], ["P", 0.0, 2.78, 0.0], ["Ga", 1.35, -4.07, 1.35], ["Ga", 1.34, -1.37, 4.07], ["Ga", -1.36, -4.07, -1.36], ["Ga", 4.07, -1.38, 1.34], ["Ga", -4.08, -1.38, -1.35], ["Ga", -1.35, -1.38, -4.08]], "-1, not settled": [["Ga", -1.43, 1.44, -1.43], ["Ga", 1.44, 1.44, 1.44], ["Ga", -1.46, -1.48, 1.46], ["Ga", 1.46, -1.47, -1.46], ["P", -2.74, 0.0, 0.03], ["P", 0.01, 2.75, 0.01], ["P", 2.75, 0.01, -0.03], ["P", 0.03, -0.01, -2.75], ["P", -0.03, 0.01, 2.75], ["P", -0.01, -2.77, -0.01], ["Ga", -4.06, -1.39, -1.33], ["Ga", 1.37, 4.06, -1.36], ["Ga", -1.36, 4.06, 1.37], ["Ga", 4.07, -1.38, 1.34], ["Ga", -1.33, -1.39, -4.06], ["Ga", 1.34, -1.38, 4.07]]}}}, "notes": {"on all the methods": ["Charges from +5 to −1 were calculated, in a supercell of 54 atoms whose images lie 11.6 Å apart. There, at one mean-value k-point, away from Γ, VASP relaxed 107 defect structures with PBEsol, and then, with r²SCAN, the best at each charge that the defect held. A relaxation stops, often at its first step in the second functional, once it is predicted to gain under 4 meV more in the first or 8 meV in the second (16 after its first step), and that gain is counted. One that runs out of steps may have up to 50 meV left. The size correction (after Kumagai and Oba) uses a static permittivity of 11.4. Of the structures in PBEsol, 72 began from random places, at charges of +4, +3, +2, +1, 0 and −1. Where PBEsol left other forms near the best there, the lowest few were relaxed in r²SCAN too. Last, six in PBEsol began from the best structure of a nearby charge. That stage found no clearly lower state that is counted.", "Only its likeliest places and some random ones were calculated, so a lower one may have been missed.", "A guest that takes a host atom's site, and leaves that atom between the others, can count as this defect too, but the search often misses such forms. The values aren't compared with those of the two as separate defects, which may cost less.", "Only the nearest neighbours are listed, so longer bonds may be left out.", "Every value leaves out spin–orbit coupling, which in r²SCAN narrows the host's gap by 0.03 eV (1%). It is strong in the 5d shell of Ta, so any level or spin that involves that shell is less sure.", "The host was relaxed with its symmetry kept. On a coarser k-mesh that both codes took, VASP's gap with the supercell's PAW files differs from our DFT code's in HSE06 by +0.000 eV (+0.0%), and in DD-RSH-CAM by +0.011 eV (+0.5%).", "DD-RSH-CAM's share of exact exchange comes from the electronic permittivity in r²SCAN, and wasn't made self-consistent. Fitted to the screening in the random-phase approximation on r²SCAN's bands, its inverse range is 1.25 Å⁻¹.", "The search can still miss a lower structure. In 91 settled defects of a random sample, twelve further random starting structures at each charge that they held lowered the least energy at some Fermi level by over 0.1 eV in 11, in r²SCAN's first supercell. The median of those falls was 0.4 eV (17% of the gap), and the largest 1.9 eV. Counting unstable charges too, 27 of 424 states fell by over 0.1 eV. This record's values include no such further random structures.", "To scale any error here, 0.1 eV is 4.4% of this crystal's gap in HSE06. The tests and other runs of ours that the methods' notes cite mostly used earlier builds of the programs."], "on r²SCAN": ["Aligned by the mean electrostatic potential, HSE06's valence-band top lies 0.25 eV below r²SCAN's, and its conduction-band bottom 0.16 eV above r²SCAN's, whose gap is 1.85 eV with the supercell's settings. Unless it is said below, a deep level stays put while those edges move, so its depth changes by that edge's shift.", "With r²SCAN, VASP also relaxed the states that are stable or nearly so in a larger supercell, of 128 atoms whose images lie 15.4 Å apart, and corrected them likewise. That changed their energies by −0.06 eV at +4, +0.17 eV at +3, −0.06 eV at +2, −0.03 eV at +1, −0.01 eV at 0 and −0.09 eV at −1. The results include those changes, while the structures and the relaxation that follows a capture are the first cell's. Any other charge takes the change of the nearest one that was repeated. Counting from the valence-band top, the first cell alone gave (+4/+2) at 0.01 eV; (+2/+1) at 0.91 eV; (+1/0) at 1.39 eV; (0/−1) at 1.94 eV. Not all of that is settled.", "At a charge of +2, with three unpaired electrons and 73% of the atoms' spin on one Ta, it has 4 Ga at 2.60 Å and 6 P at 2.73 Å. At a charge of +4, with one unpaired electron and 58% of the atoms' spin on one Ta, it has 4 P at 2.38 Å. At a charge of +1, with two unpaired electrons and 71% of the atoms' spin on one Ta, it has 4 Ga at 2.51 to 2.61 Å and 6 P at 2.71 to 2.80 Å. At a charge of 0, with one unpaired electron and 68% of the atoms' spin on one Ta, it has 4 Ga at 2.49 to 2.62 Å and 6 P at 2.67 to 2.78 Å. At a charge of −1, it has 4 Ga at 2.48 to 2.54 Å and 6 P at 2.74 to 2.77 Å.", "From its element at 0 K, whatever else that would form, it costs 1.00 eV less.", "At a charge of +2 the defect can capture an electron from the conduction-band bottom, which frees 1.32 eV. The atoms then move, by 1.6 amu^½ Å in mass-weighted distance, and give 0.16 eV to phonons, so the emission peaks at 1.16 eV. Of that relaxation, 0.03 eV is the correction for the cell's size, mostly for the ions' polarisation beyond it. The motion and its forces are only those within the cell. By the forces that set off that motion, the phonons' mean energy is 29 meV, and so the Huang–Rhys factor is 5.5. That makes the band 0.16 eV wide at half its height in the cold, and 0.22 eV at 300 K. The two states' parabolas cross 2.1 eV up, which is the classical barrier to capture without light. Any error in HSE06's gap passes into these energies. Stiff modes rule the phonons' mean energy, so the Huang–Rhys factor is a lower bound. This isn't the light of a transition within Ta's own d or f shells, which wasn't calculated. In our tests of an earlier version of this method in GaN, emission peaks were 0.15 to 0.9 eV too low, or 4 to 26% of its gap.", "Where Ta has a partly filled d or f shell, its levels are less sure, since r²SCAN misplaces such a shell.", "The closed shell at a charge of +3 came out unstable beside a stable open one, from whose structure it may not have been started. So a lower form or spin of it may have been missed, and its energy and levels aren't settled.", "These numbers aren't settled, and are only for information. The charges that came out stable are +4, +2, +1, 0 and −1. With the Fermi level at the valence-band top, the formation energy came out at 4.25 eV at a charge of +5 and 3.39 eV at +3. Counted from the valence-band top, the runs put the level (+4/+2) at 0.01 eV.", "The size correction reaches 3.1 eV in the first supercell, so the energy at a charge of +4 and +3 is less sure. Its structure at a charge of +3 isn't described here, and may differ by bonds that are broken or made.", "The chemical potentials rest on energies at 0 K in r²SCAN, by our DFT code, of the elements, the host and any competing phases, each relaxed within its symmetry and searched for lower magnetic states in small cells. Those phases were picked from lists of known and predicted crystals by earlier calculations and learned potentials' estimates, so one may have been missed. Unmeasured cells that seem to be only the host with a little of the guest weren't counted."], "on HSE06": ["Our DFT code then relaxed the perfect cell and nine of the defect's structures in HSE06, on the same lattice. The perfect cell's atoms hardly moved. The valence-band top is the perfect cell's highest level, moved by HSE06's step from its k-point to the true top, and the gap of 2.3 eV is HSE06's by our DFT code.", "The study in r²SCAN has these doubts. The closed shell at a charge of +3 came out unstable beside a stable open one, from whose structure it may not have been started. So a lower form or spin of it may have been missed, and its energy and levels aren't settled. The hybrid started only from its structures and what those became in the other hybrid, so a level beside a charge of +3 isn't settled here either.", "At each structure's end our DFT code searched for a lower electronic state, with the net spin free. The atoms were held in that search, so it can miss a state that is lower only once they have moved. For the states that count it found none more than 0.03 eV lower.", "At a charge of +3 the defect was also relaxed from the structure and spin that it has in DD-RSH-CAM, which gave no clearly lower state that it holds tightly.", "With r²SCAN, VASP also relaxed the states that are stable or nearly so in a larger supercell, of 128 atoms whose images lie 15.4 Å apart, and corrected them likewise. That changed their energies by −0.06 eV at +4, +0.17 eV at +3, −0.06 eV at +2, −0.03 eV at +1, −0.01 eV at 0 and −0.09 eV at −1. HSE06 wasn't run in that cell, and its energies at those charges are given the same changes. Any other charge takes the change of the nearest one that was repeated.", "As the Fermi level rises through the gap, the defect's charge goes from +2 to +1, then 0, then −1. (+2/+1) lies 1.01 eV above the valence-band top and 1.25 eV below the conduction-band bottom. (+1/0) lies 1.47 eV above the valence-band top and 0.79 eV below the conduction-band bottom. (0/−1) lies 1.94 eV above the valence-band top and 0.32 eV below the conduction-band bottom.", "Counting from the valence-band top, the study from r²SCAN's energies, in the same gap, has (+4/+2) at 0.01 eV; (+2/+1) at 0.94 eV; (+1/0) at 1.40 eV; (0/−1) at 1.86 eV. Not all of that study's levels are settled.", "At a charge of +2, with three unpaired electrons and 53% of the atoms' spin on one Ta, it has 4 Ga at 2.61 Å and 6 P at 2.71 Å. At a charge of +1, with two unpaired electrons and 52% of the atoms' spin on one Ta, it has 4 Ga at 2.51 to 2.63 Å and 6 P at 2.69 to 2.77 Å. At a charge of 0, with one unpaired electron and 52% of the atoms' spin on one Ta, it has 4 Ga at 2.49 to 2.64 Å and 6 P at 2.66 to 2.76 Å. At a charge of −1, it has 4 Ga at 2.50 to 2.56 Å and 6 P at 2.73 to 2.76 Å.", "At a charge of +3 it can rearrange, but the best such structure that was found misses being stable by 0.30 eV where it comes nearest: it has 4 P at 2.34 to 2.43 Å.", "The defect's own relaxation in HSE06 gained 0.00 eV at +5, 0.00 eV at +4, 0.00 eV at +3, 0.00 eV at +2, 0.01 eV at +1, 0.01 eV at 0 and 0.02 eV at −1.", "At a charge of +2 the defect can capture an electron from the conduction-band bottom, which frees 1.25 eV. The atoms then move, by 1.7 amu^½ Å in mass-weighted distance, and give 0.18 eV to phonons, so the emission peaks at 1.07 eV. Of that relaxation, 0.03 eV is the correction for the cell's size, mostly for the ions' polarisation beyond it. The motion and its forces are only those within the cell. By the forces that set off that motion, the phonons' mean energy is 29 meV, and so the Huang–Rhys factor is 6.1. That makes the band 0.17 eV wide at half its height in the cold, and 0.24 eV at 300 K. The two states' parabolas cross 1.6 eV up, which is the classical barrier to capture without light. Any error in HSE06's gap passes into these energies. Stiff modes rule the phonons' mean energy, so the Huang–Rhys factor is a lower bound. This isn't the light of a transition within Ta's own d or f shells, which wasn't calculated. This hybrid's light, as it's calculated here, wasn't checked against measurement.", "Where Ta has a partly filled d or f shell, its levels are less sure, since its starting structures and spins come from semilocal functionals, and a hybrid too can misplace such a shell."], "on DD-RSH-CAM": ["Our DFT code then relaxed the perfect cell and eight of the defect's structures in DD-RSH-CAM, on the same lattice. The perfect cell's atoms hardly moved. The valence-band top is the perfect cell's highest level, moved by DD-RSH-CAM's step from its k-point to the true top, and the gap of 2.3 eV is DD-RSH-CAM's by our DFT code. DD-RSH-CAM's share of exact exchange falls from 100% at short range to 11% at long range, which is the inverse of the crystal's electronic permittivity, and is half way between at 0.4 Å.", "The study in r²SCAN has these doubts. The closed shell at a charge of +3 came out unstable beside a stable open one, from whose structure it may not have been started. So a lower form or spin of it may have been missed, and its energy and levels aren't settled. The hybrid started only from its structures, so a level beside a charge of +3 isn't settled here either.", "At each structure's end our DFT code searched for a lower electronic state, with the net spin free. The atoms were held in that search, so it can miss a state that is lower only once they have moved. For the states that count it found none more than 0.03 eV lower.", "With r²SCAN, VASP also relaxed the states that are stable or nearly so in a larger supercell, of 128 atoms whose images lie 15.4 Å apart, and corrected them likewise. That changed their energies by −0.06 eV at +4, +0.17 eV at +3, −0.06 eV at +2, −0.03 eV at +1, −0.01 eV at 0 and −0.09 eV at −1. DD-RSH-CAM wasn't run in that cell, and its energies at those charges are given the same changes. Any other charge takes the change of the nearest one that was repeated.", "As the Fermi level rises through the gap, the defect's charge goes from +2 to +1, then 0, then −1. (+2/+1) lies 1.07 eV above the valence-band top and 1.24 eV below the conduction-band bottom. (+1/0) lies 1.53 eV above the valence-band top and 0.78 eV below the conduction-band bottom. (0/−1) lies 1.97 eV above the valence-band top and 0.34 eV below the conduction-band bottom.", "Counting from the valence-band top, the study from r²SCAN's energies, in HSE06's gap of 2.3 eV, has (+4/+2) at 0.01 eV; (+2/+1) at 0.94 eV; (+1/0) at 1.40 eV; (0/−1) at 1.86 eV. That puts (+4/+2) 2.25 eV, (+2/+1) 1.32 eV, (+1/0) 0.86 eV and (0/−1) 0.40 eV below HSE06's conduction-band bottom. Not all of that study's levels are settled.", "At a charge of +2, with three unpaired electrons and 53% of the atoms' spin on one Ta, it has 4 Ga at 2.61 Å and 6 P at 2.71 Å. At a charge of +1, with two unpaired electrons and 52% of the atoms' spin on one Ta, it has 4 Ga at 2.51 to 2.63 Å and 6 P at 2.69 to 2.76 Å. At a charge of 0, with one unpaired electron and 53% of the atoms' spin on one Ta, it has 4 Ga at 2.51 to 2.65 Å and 6 P at 2.65 to 2.75 Å. At a charge of −1, it has 4 Ga at 2.51 to 2.56 Å and 6 P at 2.72 to 2.75 Å.", "At a charge of +5 it can rearrange, but the best such structure that was found misses being stable by 0.56 eV where it comes nearest: it has 4 P at 2.37 Å.", "The defect's own relaxation in DD-RSH-CAM gained 0.01 eV at +5, 0.01 eV at +4, 0.01 eV at +3, 0.02 eV at +2, 0.03 eV at +1, 0.02 eV at 0 and 0.05 eV at −1.", "At a charge of +2 the defect can capture an electron from the conduction-band bottom, which frees 1.24 eV. The atoms then move, by 1.6 amu^½ Å in mass-weighted distance, and give 0.16 eV to phonons, so the emission peaks at 1.08 eV. Of that relaxation, 0.03 eV is the correction for the cell's size, mostly for the ions' polarisation beyond it. The motion and its forces are only those within the cell. By the forces that set off that motion, the phonons' mean energy is 29 meV, and so the Huang–Rhys factor is 5.5. That makes the band 0.16 eV wide at half its height in the cold, and 0.23 eV at 300 K. The two states' parabolas cross 1.8 eV up, which is the classical barrier to capture without light. Any error in DD-RSH-CAM's gap passes into these energies. Stiff modes rule the phonons' mean energy, so the Huang–Rhys factor is a lower bound. This isn't the light of a transition within Ta's own d or f shells, which wasn't calculated. This hybrid's light, as it's calculated here, wasn't checked against measurement.", "Where Ta has a partly filled d or f shell, its levels are less sure, since its starting structures and spins come from semilocal functionals, and a hybrid too can misplace such a shell."]}, "run_times": ["HSE06 single point, with a search for lower states, in our DFT code, 2 runs (54 to 55 atoms): 87 to 882 s each on 8 vCPUs (AMD EPYC, Intel Xeon).", "HSE06 relaxation, with a search for lower states, in our DFT code, 10 runs (54 to 55 atoms): 44 to 1,139 s each on 8 vCPUs (AMD EPYC, Intel Xeon).", "HSE06 band edges of the host in our DFT code (2 atoms): 6 s on 16 vCPUs (AMD EPYC).", "DD-RSH-CAM single point, with a search for lower states, in our DFT code, 2 runs (54 to 55 atoms): 125 to 1,153 s each on 8 vCPUs (AMD EPYC, Intel Xeon).", "DD-RSH-CAM relaxation, with a search for lower states, in our DFT code, 9 runs (54 to 55 atoms): 57 to 1,112 s each on 8 vCPUs (AMD EPYC, Intel Xeon).", "DD-RSH-CAM band edges of the host in our DFT code (2 atoms): 6 s on 16 vCPUs (AMD EPYC).", "HSE06 single point of a reference in our DFT code (1 atoms): 13 s on 8 vCPUs (AMD EPYC).", "r²SCAN single point, with a search for lower states, in our DFT code, 6 runs (54 to 55 atoms): 28 to 187 s each on 8 vCPUs (AMD EPYC, Intel Xeon).", "r²SCAN single point of a reference in our DFT code (1 atoms): 5 s on 8 vCPUs (Intel Xeon).", "G₀W₀ of the host in our DFT code (2 atoms): 6 s on 16 vCPUs (AMD EPYC).", "G₀W₀ of a doped supercell in our DFT code (55 atoms): 79 s on 16 vCPUs (Intel Xeon)."]}